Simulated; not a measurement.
{"formula": "Ga4SnS7", "space_group": "Pc", "property": "relaxed structure and ground state", "method": {"name": "r²SCAN", "program": "ABINIT 10.8.3", "in_general": "The crystal is relaxed with density functional theory in ABINIT, a plane-wave PAW code, using r²SCAN, a meta-GGA functional, with spin. DFT starts from a learned potential's guess (PET-MAD or PET-OMat) where that lies near the starting structure, and from the starting structure too where the guess goes far. A few collinear magnetic orders are tried wherever a moment survives, and the relaxation keeps the starting symmetry unless such an order lowers it. All this is at 0 K, for perfectly ordered crystals, without zero-point energy, spin–orbit coupling, a Hubbard U or long-range dispersion forces. ABINIT's PAW files are the JTH set, which was made with PBE."}, "structure": {"cell": {"a": 7.312, "b": 6.415, "c": 12.522, "beta": 106.36}, "sites": [["Ga", "2a", 0, 0.0599, 0], ["Ga", "2a", 0.2489, 0.4256, 0.508], ["Ga", "2a", 0.3705, 0.2464, 0.2425], ["Ga", "2a", 0.5045, 0.0718, 0.0025], ["Sn", "2a", 0.8483, 0.3687, 0.1976], ["S", "2a", 0.0917, 0.0646, 0.1913], ["S", "2a", 0.2166, 0.2427, 0.9296], ["S", "2a", 0.3648, 0.4205, 0.6921], ["S", "2a", 0.4769, 0.2633, 0.4366], ["S", "2a", 0.6032, 0.0606, 0.1936], ["S", "2a", 0.7326, 0.2584, 0.9572], ["S", "2a", 0.9629, 0.2707, 0.4359]], "relaxed_in": "r²SCAN", "starting_structure": "a measured one from the Crystallography Open Database", "before_relaxation": {"space_group": "Pc", "cell": {"a": 7.269, "b": 6.361, "c": 12.408, "beta": 106.56}, "sites": [["Ga", "2a", 0, 0.0627, 0], ["Ga", "2a", 0.2514, 0.4225, 0.5097], ["Ga", "2a", 0.3738, 0.2488, 0.2437], ["Ga", "2a", 0.5075, 0.0757, 0.0021], ["Sn", "2a", 0.8498, 0.3801, 0.1976], ["S", "2a", 0.0915, 0.0692, 0.1931], ["S", "2a", 0.2169, 0.2449, 0.9285], ["S", "2a", 0.368, 0.4135, 0.6951], ["S", "2a", 0.4828, 0.2634, 0.4391], ["S", "2a", 0.6094, 0.0647, 0.1948], ["S", "2a", 0.7327, 0.2652, 0.9536], ["S", "2a", 0.9613, 0.2716, 0.4375]]}}, "values": {"volume_Å3_per_atom": 23.48, "density_g_per_cm3": 3.67, "formation_energy_eV_per_atom": -0.781, "band_gap_eV": 2.69, "least_direct_gap_eV": 2.91, "magnetic_order": "none"}, "measured": ["Measured at an unlisted temperature: a = 7.269 Å, b = 6.361 Å, c = 12.408 Å and β = 106.56° (Luo et al., Chemistry of Materials, 2014; COD 4001920). The relaxed volume is 2.5% larger. In the measured cell, the relaxed fractional coordinates put every atom within 0.08 Å of its measured place."], "notes_on_the_results": {"notes": ["Relaxed Ga₄SnS₇: space group Pc, 24 atoms in the primitive cell, 23.48 Å³ per atom, 3.67 g/cm³", "Neighbours: Ga1, Ga2, Ga3 and Ga4 have 4 S at 2.22 to 2.35 Å [GaS₄ tetrahedron, angles 103 to 118°]. Sn has 4 S (2 at 2.66, 1 at 2.93 and 1 at 2.97 Å) [SnS₄, all to one side, with angles of 78 to 154°]. S1, S5, S6 and S7 have 2 Ga at 2.25 to 2.30 Å (103 to 107° apart) and 1 Sn at 2.66 to 2.97 Å. S2 and S4 have 3 Ga at 2.29 to 2.35 Å. S3 has 2 Ga at 2.22 and 2.23 Å (105° apart). The shortest Ga–Ga distance is 3.52 Å and Ga–Sn 3.53 Å.", "Formation energy: −0.781 eV per atom, from α-Ga (space group Cmce), grey Sn (space group Fd-3m) and orthorhombic S₈ (space group Fddd).", "Magnetism: no moments survive from a start with parallel spins.", "Band gap (r²SCAN): 2.69 eV, indirect, from the zone-boundary point k = (0.5, 0, 0) to Γ. The least direct gap is 2.91 eV, at Γ. Here k is in the reciprocal axes of the conventional cell."]}, "run_times": {"this_calculation": ["The learned potential PET-MAD, first guess at the structure, which DFT may not use (24 atoms): 11 s on 4 vCPUs (AMD EPYC).", "ABINIT, r²SCAN single point, 2 runs (24 atoms): 13 min (12 k-points, spin-polarised, light settings) and 17 min (36 k-points) on 16 vCPUs (AMD EPYC).", "The learned potential PET-OMat, finite-difference Hessian to precondition DFT's relaxation (24 atoms): 11 s on 4 vCPUs (AMD EPYC).", "ABINIT, r²SCAN relaxation (24 atoms, 12 k-points, 3 steps): 18 min on 16 vCPUs (AMD EPYC).", "ABINIT, r²SCAN single point with band energies (24 atoms, 24 k-points, bands at 96 k-points): 41 min on 16 vCPUs (AMD EPYC).", "Together these used 24 vCPU-hours."]}}